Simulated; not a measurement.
{"formula": "TiWMn2", "space_group": "P4/mmm", "property": "optical response and colour of a metal", "method": {"name": "r²SCAN", "program": "dft", "known_error": "In our tests on 21 metals, its reflectance near 633 nm missed the measured one by 4 percentage points in the median, but by 19 to 28 in copper, TiN and AuAl₂, and in an earlier test by 38 in VN."}, "notes": ["The spectrum is that of independent particles, without local fields or spin–orbit coupling. The free electrons' damping isn't calculated, but taken as 0.1 eV. The transitions between bands are smeared by 0.1 eV, and their lifetimes, which would smooth peaks and dips, are left out.", "A reflectance is a flat surface's at normal incidence, and the colour is that of its mirror reflection in daylight. They and ε are means over polarisations. The film is free-standing and has that mean ε, and the sunlight is AM1.5G. The sphere is far smaller than the wavelength, and a value for a range is a mean over photon energy.", "The lowest plasmon is taken as the first energy at which ε₁ rises through zero with an ε₂ under 2, or under 5 if that zero is sharp. The strongest peak of energy loss can lie far higher. Over 8 eV ε₁ often grazes zero, so the plasmon can be many eV wide, and another zero could have counted. Its energy hasn't been tested against measurement."], "caution": "The crystal's structure or ground state is in some doubt; see the notes after the results.", "values": {"unscreened_plasma_energy_of_free_electrons_eV": 4.13, "least_unscreened_plasma_energy_over_polarisations_eV": 3.83, "polarisation_of_plasmon_and_onset": "across c", "lowest_plasmon_eV": 17.0, "interband_onset_eV": null, "reflectance_percent": {"450 nm": 60, "550 nm": 62, "633 nm": 63, "650 nm": 62}, "permittivity_at_633_nm": {"ε1": 21, "ε2": 48}, "interband_ε2": {"0.5 eV": 7.5, "0.75 eV": 5.7, "1 eV": 14, "1.25 eV": 25, "1.5 eV": 37, "2 eV": 49, "3 eV": 34, "5 eV": 17}, "colour_CIELAB": {"L*": 83, "a*": 1, "b*": 2, "C*": 2}, "sunlight_absorbed_by_an_opaque_piece_percent": 41, "daylight_through_a_10_nm_film_percent": 9, "width_of_hyperbolic_range_eV": 0.0, "absorption_of_a_small_sphere_in_water_um2_per_um3": {"400 to 700 nm": 6.6, "700 to 1350 nm": 1.9}, "mean_interband_ε2_from_800_to_2500_nm": 18}, "structure": {"cell": {"a": 2.968, "c": 5.94}, "sites": [["Ti", "1a", 0, 0, 0], ["W", "1b", 0, 0, 0.5], ["Mn", "2h", 0.5, 0.5, 0.2545]], "relaxed_in": "r²SCAN", "starting_structure": "a calculated one from the Open Quantum Materials Database"}, "ground_state": {"method": "r²SCAN", "program": "dft", "energy_above_hull_meV_per_atom": 53, "magnetic_order": "none"}, "notes_on_the_results": {"notes": ["The free electrons' plasma energy is 4.13 eV (4.3 across c and 3.8 along c). The plasmon is given for light polarised across c, where the crystal conducts best. That polarisation's ε₁ first rises through zero at 0.67 eV, but with an ε₂ of 10 that is too damped to count as a plasmon. The lowest zero that is sharp, or has little loss, is the plasmon at 17.00 eV.", "Up to 8 eV, the mean ε₂ of the transitions between bands has a local peak of 49 at 2.0 eV. For light polarised across c, the ε₂ of the transitions between bands is already over 1 at 0.3 eV, the lowest energy that is looked at, so no onset is given. A clear window, in which it stays under 1 just above the plasmon, is looked for only where the plasmon lies under 5 eV.", "Between 0.5 and 5 eV, a small sphere of it in water absorbs with its most prominent peak at 0.66 eV, where its cross-section for each volume is 7.0 μm² per μm³ and ε is −4.3 + 9.7i for the polarisation that absorbs most. By 5 eV that cross-section has risen further, to 25. The sphere's plasmon needs ε₁ near −3.5 and a small ε₂.", "From 2.94 eV to 3.05 eV, ε₁ is negative for one polarisation and positive for another. But to count as hyperbolic it has to be larger in size than ε₂ in both, and no such range is 0.05 eV wide. Within that stretch it comes nearest at 2.98 eV, where ε is −1.5 + 36i across c and 1.2 + 32i along c.", "The remaining notes are on the crystal's structure and ground state.", "Another structure of this formula, one from the Materials Project in space group Fm-3m, lies 27 meV per atom below the crystal."]}, "run_times": {"this_property": ["r²SCAN single point with independent-particle optics (4 atoms, 1,152 k-points, 67 bands, k·p interpolation between the k-points): 43 s on 4 vCPUs (AMD EPYC)."]}}